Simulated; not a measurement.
{"formula": "KTlOsCl6", "space_group": "C2", "property": "effective masses", "method": {"name": "r²SCAN+rVV10 without spin–orbit coupling or phonons, as the bare bands' conductivity masses, averaged over each edge's carriers at 300 K", "program": "The DFT code and BoltzTraP2 26.3.1"}, "notes": ["A carrier's mass is the harmonic mean over directions.", "The distance to the next band is the least at one k-point, among the states within 0.1 eV of the edge.", "Spin–orbit coupling on its heavy atoms can change the masses markedly.", "The moments are held in their order, which a real crystal may have lost at 300 K. Another order, even of nearly the same energy, can halve or double a heavy mass.", "Values are capped at 50 mₑ. A heavier mass is only rough, and the interpolation's noise can make it far too light.", "Coordinates of k are in the reciprocal axes of the conventional cell.", "The remaining notes are on the crystal's structure and ground state.", "Without a U, the gap in r²SCAN+rVV10 of a compound with moments on an open d shell can be several times too narrow.", "The magnetic orders were compared without spin–orbit coupling, which is strong on Os, and can change which is lowest.", "r²SCAN+rVV10 can choose the wrong magnetic order, or give one to a crystal that really has none."], "caution": "Some of these results are doubtful; see the notes after them.", "values": {"electron_mass_mₑ": 8.4, "electron_masses_by_direction_mₑ": {"along c": 3.2, "along b": 30, "normal to the bc plane": "over 50"}, "electron_density_of_states_mass_mₑ": 8.1, "effective_density_of_conduction_states_at_300_K_per_cm3": 5.8e+20, "conduction_bottom_at": "near k = (0.12, 0.55, 0.01)", "distance_to_the_next_conduction_band_of_its_spin_eV": 0.04, "hole_mass_mₑ": 6.3, "hole_masses_by_direction_mₑ": {"at 2° from c": 2.3, "at 2° from the normal to the bc plane": 46, "along b": 50}, "hole_density_of_states_mass_mₑ": 7.4, "effective_density_of_valence_states_at_300_K_per_cm3": 5.1e+20, "valence_top_at": "zone-boundary point k = (0.5, 0.5, −0.5)", "distance_to_the_next_valence_band_of_its_spin_eV": 0.38}, "structure": {"cell": {"a": 14.031, "b": 11.869, "c": 7.053, "beta": 118.32}, "sites": [["K", "2a", 0, 0, 0], ["K", "2b", 0, 0.3049, 0.5], ["Tl", "4c", 0.168, 0.7027, 0.7707], ["Os", "4c", 0.2418, 0.0474, 0.645], ["Cl", "4c", 0.1093, 0.9148, 0.4643], ["Cl", "4c", 0.13, 0.6837, 0.1874], ["Cl", "4c", 0.1428, 0.1158, 0.8163], ["Cl", "4c", 0.1488, 0.174, 0.3512], ["Cl", "4c", 0.1635, 0.4827, 0.5324], ["Cl", "4c", 0.1692, 0.4212, 0.0676]], "relaxed_in": "r²SCAN+rVV10", "starting_structure": "a calculated one from the Alexandria database"}, "ground_state": {"method": "r²SCAN+rVV10", "program": "dft", "energy_above_hull_meV_per_atom": 82, "magnetic_order": "antiferromagnetic", "kind_of_order_is_decided_in_this_method": false}, "notes_on_the_results": {"notes": ["Electrons, whose edge lies at a point near k = (0.12, 0.55, 0.01): 3.25 mₑ along c, 30.3 along b and 64 normal to the bc plane, with a harmonic mean of 8.41. Their density-of-states mass, with all bands and valleys, is 8.09 mₑ. At the edge's own wavevector, the next band of its spin lies 0.15 eV higher. Among the states within 0.1 eV of the edge, that vertical distance falls to about 0.04 eV.", "HSE06 puts the conduction bottom at zone-boundary point k = (0.5, 0.5, 0), so the electrons' masses may differ from these.", "The gap of these bands, 0.41 eV, is well under HSE06's, 1.55, so their edges may be other states than the real ones, or have other shapes.", "The remaining notes are on the crystal's structure and ground state.", "The crystal's relaxation began in space group P312 with 9 atoms in the primitive cell, and didn't keep that symmetry.", "The magnetic order is undecided, since the orders that were compared may have ended in different structures or states."], "on_the_method": {"known_error": "We have no test on magnets or on bands as narrow as its electrons' and holes', whose masses depend strongly on the functional, and whose real carriers often hop as small polarons."}}, "run_times": {"this_property": ["r²SCAN+rVV10 single point with band energies, 4 runs (18 atoms, 90 k-points, spin-polarised): from 1.9 min (bands at 55 k-points) to 6.9 min (bands at 320 k-points) on 16 vCPUs (Intel Xeon), summing to 16 min.", "r²SCAN+rVV10 single point with band energies (18 atoms, 90 k-points, bands at 1 k-point, spin-polarised): 4.9 min on 4 vCPUs (Intel Xeon).", "BoltzTraP2, band interpolation and Boltzmann transport (18 atoms, 8 bands, 321 irreducible k-points): 3 s on 4 vCPUs (AMD EPYC).", "Together these used 4.6 vCPU-hours."]}}